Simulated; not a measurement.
{"formula": "Sr2Pd3ZnAl4", "space_group": "P-4m2", "property": "relaxed structure and formation energy", "method": {"name": "r²SCAN", "program": "dft", "known_error": "On alloys and other crystals with few anions or none in our tests, it missed measured formation enthalpies by 0.05 eV per atom and volumes by 1.5% on average. Its competing phases and elements may have used any of our builds. Put on one zero, their energies agreed within 0.13 meV per atom in nine of ten, but about one magnetic run in fifty ended in another state."}, "notes": ["A learned potential took the relaxation's first steps, and DFT finished it. No distortion of lower symmetry was looked for, except any that an order of spins or orbitals brings, so the crystal may be unstable against one.", "The hull is built from a list of measured and predicted phases of these elements, in the same method. Most of those were relaxed by a learned potential and then loosely by DFT, which in a few left the potential's cell as it was.", "In our tests the cohesive energies of 22 transition metals missed by 0.4 eV per atom on average, and a compound carries its elements' errors in proportion.", "The states at the Fermi level are averaged over about 0.1 eV.", "A label such as Pd1 counts that element's sites, in the structure's order.", "Our list of phases has no other structure of this formula, so none was compared."], "structure": {"cell": {"a": 4.432, "c": 10.295}, "sites": [["Sr", "2g", 0, 0.5, 0.2447], ["Pd", "1a", 0, 0, 0], ["Pd", "2g", 0, 0.5, 0.6256], ["Zn", "1b", 0.5, 0.5, 0], ["Al", "1c", 0.5, 0.5, 0.5], ["Al", "1d", 0, 0, 0.5], ["Al", "2g", 0, 0.5, 0.8758]], "relaxed_in": "r²SCAN", "before_relaxation": {"source": "a calculated one from the Alexandria database", "space_group": "P-4m2", "cell": {"a": 4.469, "c": 10.296}, "sites": [["Sr", "2g", 0, 0.5, 0.2454], ["Pd", "1a", 0, 0, 0], ["Pd", "2g", 0, 0.5, 0.6246], ["Zn", "1b", 0.5, 0.5, 0], ["Al", "1c", 0.5, 0.5, 0.5], ["Al", "1d", 0, 0, 0.5], ["Al", "2g", 0, 0.5, 0.874]]}}, "values": {"formation_energy_eV_per_atom": -0.638, "energy_above_hull_meV_per_atom": 49, "cohesive_energy_eV_per_atom": 3.81, "band_gap_eV": 0.0, "states_at_fermi_level_per_eV_per_atom": 0.51, "unenhanced_sommerfeld_coefficient_mJ_per_K2_per_mol_of_atoms": 1.21, "density_g_per_cm3": 5.48, "volume_Å3_per_atom": 20.22, "magnetic_order": "none", "dimensions_of_bonding": 3, "is_polar": false, "nearest_neighbours_Å": {"Pd–Al": 2.56, "Zn–Al": 2.56, "Sr–Pd": 3.36}, "neighbours": {"Sr": "6 Pd (2 at 3.36 and 4 at 3.41 Å), 2 Zn at 3.36 Å and 8 Al (4 at 3.37 and 4 at 3.44 Å)", "Pd1": "4 Al at 2.56 Å, 4 Zn at 3.13 Å and 4 Sr at 3.36 Å", "Pd2": "5 Al (4 at 2.57 and 1 at 2.58 Å) and 4 Sr at 3.41 Å", "Zn": "4 Al at 2.56 Å, 4 Pd at 3.13 Å and 4 Sr at 3.36 Å [distorted cuboctahedron]", "Al1 and Al2": "4 Pd at 2.57 Å, 4 Al at 3.13 Å and 4 Sr at 3.44 Å", "Al3": "3 Pd (2 at 2.56 and 1 at 2.58 Å), 2 Zn at 2.56 Å and 4 Sr at 3.37 Å"}, "lowest_mixture_of_other_formulas": [{"formula": "Sr2Pd4Al5", "space_group": "Pnma", "share_of_atoms": 0.733, "formation_energy_eV_per_atom": -0.77, "structure_is_from": "the Materials Project"}, {"formula": "SrPdAl2", "space_group": "Cmcm", "share_of_atoms": 0.133, "formation_energy_eV_per_atom": -0.665, "structure_is_by_analogy": true}, {"formula": "SrZn5", "space_group": "Pnma", "share_of_atoms": 0.067, "formation_energy_eV_per_atom": -0.26, "structure_is_from": "the Materials Project"}, {"formula": "SrZn2", "space_group": "Imma", "share_of_atoms": 0.067, "formation_energy_eV_per_atom": -0.246, "structure_is_from": "the Materials Project"}], "energy_above_that_mixture_meV_per_atom": 49}, "notes_on_the_results": {"notes": ["The formation energy is relative to fcc Sr (ferromagnetic in r²SCAN, unlike the real metal; the moments lower that metal by about 8 meV per Sr atom), fcc Pd (ferromagnetic in r²SCAN, unlike the real metal; the moments lower that metal by about 10 meV per Pd atom), hcp Zn and fcc Al.", "No lower state came from starting with parallel spins."]}, "run_times": {"relaxation_and_ground_state": ["The learned potential PET-MAD, first guess at the structure, which DFT may not use (10 atoms): 16 s on 4 vCPUs (Intel Xeon).", "r²SCAN single point, 5 runs (10 atoms): from 9 s (192 k-points, light settings) to 35 s (192 k-points, spin-polarised, light settings) on 4 vCPUs, summing to 98 s.", "r²SCAN relaxation (10 atoms, 196 k-points, 6 steps): 13 s on 16 vCPUs (AMD EPYC).", "r²SCAN single point with band energies (10 atoms, 256 k-points, bands at 115 k-points): 13 s on 16 vCPUs (AMD EPYC).", "Together these used 15 vCPU-minutes."]}}